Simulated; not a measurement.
{"formula": "Na5Cu3(PO4)4", "space_group": "P-1", "property": "electric field gradients and quadrupole couplings", "method": {"name": "r²SCAN", "program": "dft", "known_error": "In our tests on 74 crystals, none a known magnet or with a U, 83 quadrupole couplings lay typically 10% from the measured ones, but small ones can be far off, and in four salts with nearly degenerate d orbitals Fe's Mössbauer splittings were mostly 1.6 to 3 times too large."}, "notes": ["The gradients are for atoms at rest. Vzz is the tensor's principal value of largest size. A coupling is the size of eQVzz/h, for the isotope's tabulated quadrupole moment Q (Stone, IAEA, INDC(NDS)-0833, 2021). A site's number counts its element's sites in the structure's order.", "The gradients are those of the magnetic state, whose order, uneven filling of the orbitals or slight distortion can give a site a gradient or an asymmetry that the structure's symmetry forbids. Where it makes a site's atoms differ, the largest is given. An NQR line leaves out the hyperfine field of that order, which would split it.", "The remaining notes are on the crystal's structure and ground state.", "Without a U, r²SCAN can turn an insulating oxide or halide with moments into a metal.", "r²SCAN can give a metal moments that are too large, or that the real one lacks, and can choose the wrong order."], "caution": "Some of these results are doubtful; see the notes after them.", "structure": {"cell": {"a": 4.885, "b": 8.62, "c": 9.262, "alpha": 62.64, "beta": 91.59, "gamma": 74.99}, "sites": [["Na", "1a", 0, 0, 0], ["Na", "2i", 0.3, 0.4593, 0.2642], ["Na", "2i", 0.3327, 0.3497, 0.6414], ["Cu", "1f", 0.5, 0, 0.5], ["Cu", "2i", 0.1536, 0.7558, 0.8003], ["P", "2i", 0.069, 0.8184, 0.4339], ["P", "2i", 0.2809, 0.3145, 0.971], ["O", "2i", 0.0296, 0.7006, 0.0118], ["O", "2i", 0.0281, 0.9882, 0.2657], ["O", "2i", 0.2207, 0.197, 0.5048], ["O", "2i", 0.2077, 0.6455, 0.4226], ["O", "2i", 0.2414, 0.5131, 0.8254], ["O", "2i", 0.2547, 0.8343, 0.5653], ["O", "2i", 0.4513, 0.1872, 0.9142], ["O", "2i", 0.4158, 0.2816, 0.139]], "relaxed_in": "r²SCAN", "starting_structure": "a calculated one from the Materials Project"}, "values": {"sites": {"Na1": {"Vzz_1e21_V_per_m2": -0.87, "asymmetry": 0.76, "isotope": "23Na", "quadrupole_coupling_size_MHz": 2.19, "highest_NQR_line_MHz": 1.2}, "Na2": {"Vzz_1e21_V_per_m2": 0.59, "asymmetry": 0.27, "isotope": "23Na", "quadrupole_coupling_size_MHz": 1.49, "highest_NQR_line_MHz": 0.756}, "Na3": {"Vzz_1e21_V_per_m2": -1.45, "asymmetry": 0.3, "isotope": "23Na", "quadrupole_coupling_size_MHz": 3.65, "highest_NQR_line_MHz": 1.85}, "Cu1": {"Vzz_1e21_V_per_m2": -9.03, "asymmetry": 0.38, "Vzz_axis": "at 89° to its shortest bond (to O)", "isotope": "63Cu", "quadrupole_coupling_size_MHz": 48.0, "highest_NQR_line_MHz": 24.6}, "Cu2": {"Vzz_1e21_V_per_m2": -5.61, "asymmetry": 0.23, "Vzz_axis": "towards a neighbouring O", "isotope": "63Cu", "quadrupole_coupling_size_MHz": 29.8, "highest_NQR_line_MHz": 15.0}, "P1": {"Vzz_1e21_V_per_m2": -1.99, "asymmetry": 0.9}, "P2": {"Vzz_1e21_V_per_m2": -3.33, "asymmetry": 0.45}, "O1": {"Vzz_1e21_V_per_m2": -8.96, "asymmetry": 0.88, "isotope": "17O", "quadrupole_coupling_size_MHz": 5.55, "highest_NQR_line_MHz": 1.5}, "O2": {"Vzz_1e21_V_per_m2": 9.14, "asymmetry": 0.33, "isotope": "17O", "quadrupole_coupling_size_MHz": 5.66, "highest_NQR_line_MHz": 1.66}, "O3": {"Vzz_1e21_V_per_m2": 8.49, "asymmetry": 0.52, "isotope": "17O", "quadrupole_coupling_size_MHz": 5.25, "highest_NQR_line_MHz": 1.5}, "O4": {"Vzz_1e21_V_per_m2": 8.27, "asymmetry": 0.12, "isotope": "17O", "quadrupole_coupling_size_MHz": 5.12, "highest_NQR_line_MHz": 1.53}, "O5": {"Vzz_1e21_V_per_m2": 9.42, "asymmetry": 0.53, "isotope": "17O", "quadrupole_coupling_size_MHz": 5.83, "highest_NQR_line_MHz": 1.67}, "O6": {"Vzz_1e21_V_per_m2": -9.57, "asymmetry": 0.75, "isotope": "17O", "quadrupole_coupling_size_MHz": 5.92, "highest_NQR_line_MHz": 1.63}, "O7": {"Vzz_1e21_V_per_m2": 7.01, "asymmetry": 0.34, "isotope": "17O", "quadrupole_coupling_size_MHz": 4.34, "highest_NQR_line_MHz": 1.27}, "O8": {"Vzz_1e21_V_per_m2": -8.11, "asymmetry": 0.81, "isotope": "17O", "quadrupole_coupling_size_MHz": 5.02, "highest_NQR_line_MHz": 1.37}}}, "ground_state": {"method": "r²SCAN", "program": "dft", "energy_above_hull_meV_per_atom": 22, "magnetic_order": "ferrimagnetic", "kind_of_order_is_decided_in_this_method": false}, "notes_on_the_results": {"notes": ["By Löwdin's projections, Cu1's d orbitals hold 9.27 electrons, and dxy + dx²−y² − (dxz + dyz)/2 − dz² is −0.61, with z along the axis of Vzz; Cu2's d orbitals hold 9.13 electrons, and dxy + dx²−y² − (dxz + dyz)/2 − dz² is −0.33, with z along the axis of Vzz. These counts move charge from anions to cations, so they compare only between sites with like neighbours, and to about 0.03 electron. A positive imbalance makes Vzz more positive, but uneven p orbitals, which aren't counted, often outweigh it.", "At Na1, Na2, Na3, P1, P2, O1, O2, O3, O4, O5, O6, O7 and O8, a coarser mesh of k-points may change the gradient by up to a quarter, or by 0.04 × 10²¹ V/m² where it is small.", "Where the asymmetry is near 1, Vzz's sign and axis say little.", "The remaining notes are on the crystal's structure and ground state.", "The magnetic order is undecided, since the lowest states are too close to rank with confidence.", "The ground state's Fermi level lies about 0.4 eV below a gap of about 0.7 eV, with 1 hole between them for every 28 atoms."]}, "run_times": {"this_property": ["r²SCAN single point with electric field gradients, 2 runs (28 atoms, spin-polarised): 2.8 min (200 k-points) and 4.8 min (324 k-points) on 16 vCPUs (Intel Xeon).", "r²SCAN single point (28 atoms, 336 k-points, spin-polarised): 5.7 min on 16 vCPUs (Intel Xeon).", "Together these used 3.6 vCPU-hours."]}}